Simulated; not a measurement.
{"formula": "Gd2Au2Sn", "space_group": "P4/mbm", "property": "magnetic ground state among collinear orders", "method": {"name": "r²SCAN", "program": "dft", "known_error": "On compounds whose moments are Gd's in our tests, it told rightly whether a magnet has a net moment or is an antiferromagnet in 74 of 88, and gave a net moment to 14 of the 68 antiferromagnets. Its competing phases and elements may have used one too. Put on one zero, their energies agreed within 0.13 meV per atom in nine of ten, but about one magnetic run in fifty ended in another state."}, "notes": ["The moments are spins alone, and a site's is that within a sphere whose radius is about 0.4 of its atom's shortest bond.", "The values with spin–orbit coupling rest on a further run, with no atom moved and the spins started along c. All the others leave it out.", "r²SCAN can choose the wrong magnetic order in a metal."], "caution": "Some of these results are doubtful; see the notes after them.", "structure": {"cell": {"a": 7.917, "c": 3.83}, "sites": [["Gd", "4g", 0.1717, 0.6717, 0], ["Au", "4h", 0.3736, 0.8736, 0.5], ["Sn", "2b", 0, 0, 0.5]], "relaxed_in": "r²SCAN", "starting_structure": "a calculated one from the Materials Project"}, "values": {"magnetic_order": "antiferromagnetic", "kind_of_order_is_decided_in_this_method": true, "net_moment_μB_per_formula_unit": 0.0, "site_moments_μB": {"Gd": [7.09, -7.09]}, "with_spin_orbit": {"sizes_of_spin_moments_μB": {"Gd": 7.06}}, "without_it_on_the_same_k_points": {"sizes_of_spin_moments_μB": {"Gd": 7.09}}, "list_of_orders": [{"order": "the ground state's order (spins opposed in all of the Gd–Gd pairs at 3.85 Å, half at 4.14 Å and none at 5.85 Å)", "energy_meV_per_magnetic_atom": -7.9}, {"order": "spins opposed in 2/3 of the Gd–Gd pairs at 3.85 Å, all at 4.14 Å and none at 5.85 Å", "energy_meV_per_magnetic_atom": -3.7}, {"order": "spins opposed in none of the Gd–Gd pairs at 3.85 Å, half at 4.14 Å and all at 5.85 Å", "energy_meV_per_magnetic_atom": -1.3}, {"order": "parallel spins", "energy_meV_per_magnetic_atom": 0}]}, "ground_state": {"method": "r²SCAN", "program": "dft", "energy_above_hull_meV_per_atom": 35}, "notes_on_the_results": {"notes": ["By their coarse meshes of k-points, the list's energies can be several meV off.", "Spins are opposed in all of the Gd–Gd pairs at 3.83 Å and in half at 4.15 Å.", "This is the lowest state found from 11 collinear starts. The list's distances and energies, per Gd, are from rougher runs with fewer k-points, on the structure relaxed from parallel spins. With the two compared states relaxed and with the full k-points, this state lies 5.8 meV per Gd below parallel spins. The list leaves out further states, from +1.3 up.", "In its magnetic order, a distortion shifts atoms by up to 0.01 Å, which is averaged out in the structure that is given."]}}